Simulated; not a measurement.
{"formula": "Y10RuAg3", "space_group": "P6_3/mmc", "property": "electric field gradients and quadrupole couplings", "method": {"name": "r²SCAN", "program": "dft", "known_error": "In our tests on 74 crystals, none a known magnet or with a U, 83 quadrupole couplings lay typically 10% from the measured ones, but small ones can be far off, and in four salts with nearly degenerate d orbitals Fe's Mössbauer splittings were mostly 1.6 to 3 times too large."}, "notes": ["The gradients are for atoms at rest. Vzz is the tensor's principal value of largest size. A coupling is the size of eQVzz/h, for the isotope's tabulated quadrupole moment Q (Stone, IAEA, INDC(NDS)-0833, 2021). A site's number counts its element's sites in the structure's order.", "The gradients are those of the magnetic state, whose order, uneven filling of the orbitals or slight distortion can give a site a gradient or an asymmetry that the structure's symmetry forbids. Where it makes a site's atoms differ, the largest is given. An NQR line leaves out the hyperfine field of that order, which would split it."], "caution": "Some of these results are doubtful; see the notes after them.", "values": {"sites": {"Y1": {"Vzz_1e21_V_per_m2": -5.14, "asymmetry": 0.0}, "Y2": {"Vzz_1e21_V_per_m2": -0.8, "asymmetry": 0.41}, "Y3": {"Vzz_1e21_V_per_m2": -4.3, "asymmetry": 0.34}, "Ru": {"Vzz_1e21_V_per_m2": 10.7, "asymmetry": 0.0, "Vzz_axis": "along c", "isotope": "101Ru", "quadrupole_coupling_size_MHz": 119, "highest_NQR_line_MHz": 35.7}, "Ag": {"Vzz_1e21_V_per_m2": 5.93, "asymmetry": 0.77}}}, "structure": {"cell": {"a": 9.514, "c": 9.686}, "sites": [["Y", "2a", 0, 0, 0], ["Y", "6h", 0.5414, 0.0828, 0.25], ["Y", "12k", 0.2087, 0.4174, 0.0603], ["Ru", "2c", "1/3", "2/3", 0.25], ["Ag", "6h", 0.8842, 0.7684, 0.25]], "relaxed_in": "r²SCAN", "starting_structure": "a guess, made by putting other elements into another crystal's structure, and relaxing or resizing it with learned potentials"}, "ground_state": {"method": "r²SCAN", "program": "dft", "energy_above_hull_meV_per_atom": 0, "magnetic_order": "ferromagnetic", "kind_of_order_is_decided_in_this_method": false}, "notes_on_the_results": {"notes": ["By Löwdin's projections, Ru's d orbitals hold 7.63 electrons, and dxy + dx²−y² − (dxz + dyz)/2 − dz² is −0.03, with z along the axis of Vzz. These counts move charge from anions to cations, so they compare only between sites with like neighbours, and to about 0.03 electron. A positive imbalance makes Vzz more positive, but uneven p orbitals, which aren't counted, often outweigh it.", "At Y1, Y2, Y3 and Ag, a coarser mesh of k-points may change the gradient by up to a quarter, or by 0.04 × 10²¹ V/m² where it is small.", "The remaining notes are on the crystal's structure and ground state.", "The magnetic order is undecided, since the lowest states are too close to rank with confidence. DFT often gives a metal weak moments that the real one lacks, so this one's may not be real."]}, "run_times": {"this_property": ["r²SCAN single point with electric field gradients, 2 runs (28 atoms, spin-polarised): 40 s (5×5×5 k-mesh) and 85 s (6×6×6 k-mesh) on 16 vCPUs (AMD EPYC).", "r²SCAN single point (28 atoms, 135 k-points, spin-polarised): 98 s on 16 vCPUs (Intel Xeon).", "Together these used 59 vCPU-minutes."]}}